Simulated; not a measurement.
{"material": "Ti₃Pd₅ on GaP(110)", "family": "metallic compounds on III–V and II–VI semiconductors", "design": {"semiconductor": "GaP", "face": "(110)", "contact": "Ti3Pd5"}, "name": "Ti₃Pd₅ on GaP(110)", "semiconductor": "GaP", "semiconductor_face": "(110)", "contact": "Ti3Pd5", "contact_structure": "relaxed from COD 1522190", "contact_space_group": "P4/mmm", "spin": "none, so any magnetic order is left out", "terminating_element": null, "segregated_element": null, "method": "Periodic cells of alternating semiconductor and contact, each with two interfaces and its own orientation of the contact, which takes the strain. The learned potential PET-MAD chose each cell's endings and arrangement. Our DFT code then relaxed all but the semiconductor's middle in r²SCAN (PAW, 480 eV). A barrier joins r²SCAN's Fermi level to the bulk's HSE06 band edges through the electrostatic potential in that middle, with spin–orbit coupling in the valence edge. It and the interface energy are means of the cell's two interfaces. The interface energy is against the bulk semiconductor and the strained contact, whose strain energy is the learned potential's, at the chemical potentials given, and against the pure element for any added atoms. A relaxation has settled once its forces are under 0.12 eV/Å and the next step promises under 0.03 eV, or once they are under 0.35 eV/Å and two steps have gained under 0.03 eV.", "check_against_measurements": {"summary": "This method failed its comparison with measurements on such contacts. Against 47 published barriers of cleanly laid contacts on III–V crystals, nearly all pure metals and two on an antimony-covered face, it was 0.30 eV off (root mean square), and 0.19 eV too low on average. The difference between two contacts on one crystal was 0.22 eV off, which is worse than the 0.17 eV of predicting none, though the difference between two semiconductors under one metal did beat that. These compounds, the ordered alloys and interface energies are unchecked. So these values are this method's, and aren't known to be a real contact's.", "properties": {}}, "notes": ["every interface is clean and at 0 K; the search lets the outer 3 to 4 Å of each crystal mix, which for a reactive metal can take up most or all of the contact, as that may be only 11 Å thick", "the search is short and can miss the lowest arrangement, and the barriers have no image lowering or band bending", "the k-mesh is shifted to leave out the zone's centre, so states at a band's very edge aren't sampled; a negative barrier means that the Fermi level lies in the band, and its size is rough", "VASP supplied the band edges' small steps from the k-mesh to the true extrema, and the spin–orbit shift"], "caution": "Some of these results are doubtful; see the notes after them.", "electron_barrier_eV": 1.2, "hole_barrier_eV": 1.03, "hse06_band_gap_eV": 2.23, "interface_energy_J_per_m2": 0.41, "values_are": "means over the cells", "cells_without_a_result": 0, "barrier_standard_error_eV": 0.1, "barrier_standard_error_is": "from these cells' scatter", "chemical_potentials_against_the_elements_eV": {"Ga": -0.53, "P": -0.53, "Ti": -0.86, "Pd": -0.51}, "cells": [{"contact_face": "(001)", "contact_strains_percent": [1.9, -3.9], "area_angstrom2": 63.0, "formula": "Ga42P42Pd36Ti18", "electron_barrier_eV": 1.1, "hole_barrier_eV": 1.13, "interface_energy_J_per_m2": 0.39, "k_mesh": [4, 4, 1], "largest_force_eV_per_angstrom": 0.043, "relaxation_settled": true, "thickest_mixed_layer_angstrom": 0.0, "contact_atoms": 54, "contact_atoms_over_3.6_angstrom_from_the_semiconductors": 30, "structure_from_the_learned_potential": {"lattice_angstrom": [[3.854, 5.45, 0.0], [-7.707, 5.45, 0.0], [1.911, -2.747, 39.633]], "species": ["Pd", "Pd", "Pd", "Pd", "Pd", "Pd", "Ti", "Ti", "Ti", "Ti", "Ti", "Ti", "Pd", "Pd", "Pd", "Pd", "Pd", "Pd", "P", "P", "P", "Ga", "Ga", "Ga", "Ga", "Ga", "Ga", "P", "P", "P", "P", "P", "P", "Ga", "Ga", "Ga", "Ga", "Ga", "Ga", "P", "P", "P", "Ga", "P", "Ga", "P", "Ga", "P", "Ga", "P", "Ga", "P", "Ga", "P", "Ga", "P", "Ga", "P", "Ga", "P", "Ga", "P", "Ga", "P", "Ga", "P", "Ga", "P", "Ga", "P", "Ga", "P", "Ga", "P", "Ga", "P", "Ga", "P", "Ga", "P", "Ga", "P", "Ga", "P", "P", "P", "P", "Ga", "Ga", "Ga", "Ga", "P", "P", "Ga", "P", "Ga", "Ga", "Ga", "P", "P", "Ga", "P", "Pd", "Pd", "Pd", "Pd", "Pd", "Pd", "Ti", "Ti", "Ti", "Ti", "Ti", "Ti", "Pd", "Pd", "Pd", "Pd", "Pd", "Pd", "Pd", "Pd", "Pd", "Pd", "Pd", "Pd", "Ti", "Ti", "Ti", "Ti", "Ti", "Ti", "Pd", "Pd", "Pd", "Pd", "Pd", "Pd"], "cartesian_positions_angstrom": [[1.943, 4.66, -17.911], [0.099, 2.06, -17.896], [-2.633, 3.889, -17.713], [-3.066, 8.229, -17.67], [-4.931, 5.585, -17.675], [-0.705, 6.625, -17.642], [-3.508, 10.626, -16.743], [1.721, 6.95, -16.721], [-0.327, 4.317, -16.634], [-5.368, 7.873, -16.594], [-0.933, 8.841, -16.165], [-2.808, 6.057, -15.92], [1.856, 4.571, -15.099], [0.134, 2.17, -15.063], [-2.307, 3.469, -15.024], [-5.576, 5.654, -14.95], [-3.396, 8.735, -14.941], [-0.07, 6.593, -14.891], [-5.405, 7.782, -13.926], [-2.062, 7.155, -13.751], [1.973, 6.913, -13.682], [-0.366, 4.445, -13.737], [-3.584, 5.077, -13.558], [-3.818, 10.8, -13.55], [-1.946, 8.224, -11.604], [-5.691, 8.313, -11.585], [-1.946, 2.562, -11.511], [-3.806, 4.03, -11.495], [-0.052, 3.976, -11.482], [-3.79, 9.691, -11.466], [-5.727, 6.86, -9.692], [-1.933, 6.827, -9.684], [1.903, 6.74, -9.57], [-3.839, 5.455, -9.616], [-0.044, 5.431, -9.617], [-3.804, 10.968, -9.54], [-1.914, 8.171, -7.722], [-5.754, 8.203, -7.734], [-1.945, 2.714, -7.688], [-3.853, 4.094, -7.697], [-0.014, 4.063, -7.705], [-3.821, 9.552, -7.676], [-3.854, 5.458, -5.772], [-1.921, 6.81, -5.792], [-7.694, 5.465, -5.76], [-5.773, 6.831, -5.8], [-0.002, 5.441, -5.78], [-1.93, 1.352, -5.77], [-1.927, 8.175, -3.854], [-3.854, 4.088, -3.854], [-5.781, 8.175, -3.854], [-3.854, 9.538, -3.854], [-1.927, 2.725, -3.854], [0.0, 4.088, -3.854], [-3.854, 5.45, -1.927], [-1.927, 6.812, -1.927], [-7.708, 5.45, -1.927], [-5.781, 6.812, -1.927], [0.0, 5.45, -1.927], [-1.927, 1.362, -1.927], [-1.927, 8.175, 0.0], [-3.854, 4.088, 0.0], [-5.781, 8.175, 0.0], [-3.854, 9.538, 0.0], [-1.927, 2.725, 0.0], [0.0, 4.088, 0.0], [-3.854, 5.45, 1.927], [-1.927, 6.812, 1.927], [-7.708, 5.45, 1.927], [-5.781, 6.812, 1.927], [0.0, 5.45, 1.927], [-1.927, 1.362, 1.927], [-1.927, 8.175, 3.854], [-3.854, 4.088, 3.854], [-5.781, 8.175, 3.854], [-3.854, 9.538, 3.854], [-1.927, 2.725, 3.854], [0.0, 4.088, 3.854], [-3.84, 5.456, 5.794], [-1.908, 6.81, 5.756], [-7.732, 5.441, 5.773], [-5.8, 6.784, 5.775], [0.002, 5.436, 5.793], [-1.938, 1.36, 5.775], [-3.892, 9.453, 7.647], [-3.817, 4.121, 7.761], [-0.022, 4.088, 7.756], [-1.894, 8.229, 7.619], [-1.93, 2.717, 7.696], [-5.839, 8.145, 7.692], [-3.888, 10.717, 9.592], [-5.851, 6.683, 9.554], [-1.882, 6.949, 9.541], [-3.784, 5.57, 9.656], [1.954, 6.732, 9.569], [-0.04, 5.478, 9.68], [-1.904, 8.055, 11.626], [-1.678, 2.332, 11.63], [-3.826, 9.617, 11.764], [-0.158, 4.402, 11.826], [-6.164, 7.148, 11.81], [-3.498, 5.038, 11.998], [1.835, 3.847, 12.97], [-1.486, 5.988, 13.015], [-3.663, 2.911, 13.029], [-5.664, 4.875, 13.134], [-0.4, 0.726, 13.101], [-3.943, 7.278, 13.17], [-0.9, 3.312, 14.006], [0.977, 6.097, 14.239], [-3.458, 5.129, 14.667], [-6.128, 7.023, 14.709], [-4.074, 9.654, 14.792], [-1.603, 7.882, 14.815], [1.21, 3.885, 15.719], [-1.158, 5.487, 15.747], [-3.029, 2.84, 15.754], [-0.73, 1.138, 15.79], [-5.696, 4.765, 15.971], [-3.857, 7.362, 15.986], [-1.499, 7.843, 17.469], [0.972, 6.062, 17.479], [-4.189, 9.729, 17.47], [-3.396, 5.081, 17.486], [-0.9, 3.343, 17.498], [-6.169, 7.053, 17.481], [-1.231, 5.599, 18.852], [1.318, 3.815, 18.849], [-3.825, 7.404, 18.852], [-3.148, 2.86, 18.85], [-0.636, 1.065, 18.85], [-5.732, 4.716, 18.852], [-1.496, 7.839, 20.238], [0.976, 6.061, 20.231], [-4.195, 9.729, 20.237], [-3.398, 5.078, 20.223], [-0.9, 3.342, 20.203], [-6.166, 7.051, 20.224]]}, "structure_relaxed_in_r2scan": {"lattice_angstrom": [[3.854, 5.45, 0.0], [-7.707, 5.45, 0.0], [1.91, -2.751, 39.665]], "species": ["Pd", "Pd", "Pd", "Pd", "Pd", "Pd", "Ti", "Ti", "Ti", "Ti", "Ti", "Ti", "Pd", "Pd", "Pd", "Pd", "Pd", "Pd", "P", "P", "P", "Ga", "Ga", "Ga", "Ga", "Ga", "Ga", "P", "P", "P", "P", "P", "P", "Ga", "Ga", "Ga", "Ga", "Ga", "Ga", "P", "P", "P", "Ga", "P", "Ga", "P", "Ga", "P", "Ga", "P", "Ga", "P", "Ga", "P", "Ga", "P", "Ga", "P", "Ga", "P", "Ga", "P", "Ga", "P", "Ga", "P", "Ga", "P", "Ga", "P", "Ga", "P", "Ga", "P", "Ga", "P", "Ga", "P", "Ga", "P", "Ga", "P", "Ga", "P", "P", "P", "P", "Ga", "Ga", "Ga", "Ga", "P", "P", "Ga", "P", "Ga", "Ga", "Ga", "P", "P", "Ga", "P", "Pd", "Pd", "Pd", "Pd", "Pd", "Pd", "Ti", "Ti", "Ti", "Ti", "Ti", "Ti", "Pd", "Pd", "Pd", "Pd", "Pd", "Pd", "Pd", "Pd", "Pd", "Pd", "Pd", "Pd", "Ti", "Ti", "Ti", "Ti", "Ti", "Ti", "Pd", "Pd", "Pd", "Pd", "Pd", "Pd"], "cartesian_positions_angstrom": [[1.953, 4.658, -17.919], [0.099, 2.071, -17.911], [-2.604, 3.892, -17.727], [-3.068, 8.288, -17.715], [-4.972, 5.58, -17.688], [-0.699, 6.608, -17.663], [-3.505, 10.65, -16.728], [1.713, 6.954, -16.735], [-0.323, 4.321, -16.625], [-5.348, 7.878, -16.604], [-0.932, 8.845, -16.194], [-2.791, 6.078, -15.886], [1.876, 4.598, -15.086], [0.115, 2.128, -15.091], [-2.302, 3.481, -15.031], [-5.542, 5.682, -14.952], [-3.373, 8.739, -14.979], [-0.086, 6.62, -14.897], [-5.444, 7.839, -13.947], [-2.077, 7.159, -13.752], [1.976, 6.92, -13.687], [-0.348, 4.444, -13.762], [-3.589, 5.052, -13.549], [-3.784, 10.786, -13.57], [-1.968, 8.2, -11.597], [-5.71, 8.309, -11.596], [-1.956, 2.55, -11.523], [-3.825, 4.013, -11.489], [-0.07, 3.972, -11.492], [-3.804, 9.683, -11.471], [-5.733, 6.861, -9.69], [-1.941, 6.817, -9.667], [1.896, 6.736, -9.571], [-3.851, 5.447, -9.617], [-0.05, 5.42, -9.629], [-3.807, 10.963, -9.549], [-1.921, 8.165, -7.717], [-5.755, 8.198, -7.737], [-1.947, 2.708, -7.692], [-3.856, 4.088, -7.696], [-0.014, 4.062, -7.708], [-3.823, 9.555, -7.677], [-3.856, 5.452, -5.776], [-1.922, 6.808, -5.785], [-7.695, 5.461, -5.763], [-5.772, 6.831, -5.796], [-0.003, 5.436, -5.785], [-1.93, 1.352, -5.769], [-1.927, 8.175, -3.854], [-3.854, 4.088, -3.854], [-5.781, 8.175, -3.854], [-3.854, 9.538, -3.854], [-1.927, 2.725, -3.854], [0.0, 4.088, -3.854], [-3.854, 5.45, -1.927], [-1.927, 6.812, -1.927], [-7.708, 5.45, -1.927], [-5.781, 6.812, -1.927], [0.0, 5.45, -1.927], [-1.927, 1.362, -1.927], [-1.927, 8.175, 0.0], [-3.854, 4.088, 0.0], [-5.781, 8.175, 0.0], [-3.854, 9.538, 0.0], [-1.927, 2.725, 0.0], [0.0, 4.088, 0.0], [-3.854, 5.45, 1.927], [-1.927, 6.812, 1.927], [-7.708, 5.45, 1.927], [-5.781, 6.812, 1.927], [0.0, 5.45, 1.927], [-1.927, 1.362, 1.927], [-1.927, 8.175, 3.854], [-3.854, 4.088, 3.854], [-5.781, 8.175, 3.854], [-3.854, 9.538, 3.854], [-1.927, 2.725, 3.854], [0.0, 4.088, 3.854], [-3.84, 5.456, 5.798], [-1.907, 6.815, 5.757], [-7.731, 5.438, 5.776], [-5.797, 6.788, 5.776], [0.0, 5.434, 5.792], [-1.936, 1.36, 5.772], [-3.892, 9.454, 7.645], [-3.818, 4.126, 7.757], [-0.021, 4.081, 7.738], [-1.891, 8.227, 7.624], [-1.934, 2.714, 7.692], [-5.837, 8.135, 7.701], [-3.894, 10.712, 9.598], [-5.862, 6.685, 9.562], [-1.888, 6.944, 9.543], [-3.796, 5.57, 9.666], [1.943, 6.725, 9.56], [-0.053, 5.461, 9.67], [-1.87, 8.042, 11.642], [-1.674, 2.31, 11.621], [-3.82, 9.626, 11.758], [-0.164, 4.413, 11.821], [-6.143, 7.149, 11.833], [-3.531, 5.092, 12.016], [1.826, 3.874, 12.968], [-1.461, 5.992, 13.048], [-3.628, 2.934, 13.023], [-5.68, 4.831, 13.161], [-0.39, 0.735, 13.101], [-3.919, 7.302, 13.156], [-0.879, 3.332, 13.958], [0.98, 6.099, 14.264], [-3.436, 5.132, 14.673], [-6.118, 7.023, 14.693], [-4.082, 9.657, 14.804], [-1.594, 7.902, 14.796], [1.212, 3.858, 15.733], [-1.157, 5.54, 15.783], [-3.063, 2.834, 15.759], [-0.691, 1.145, 15.796], [-5.696, 4.772, 15.98], [-3.844, 7.36, 15.988], [-1.512, 7.858, 17.474], [1.002, 6.061, 17.482], [-4.181, 9.724, 17.474], [-3.397, 5.078, 17.489], [-0.916, 3.348, 17.496], [-6.151, 7.058, 17.483], [-1.22, 5.61, 18.866], [1.314, 3.824, 18.865], [-3.825, 7.399, 18.866], [-3.155, 2.86, 18.866], [-0.623, 1.071, 18.865], [-5.724, 4.728, 18.866], [-1.512, 7.857, 20.258], [1.002, 6.06, 20.249], [-4.182, 9.722, 20.259], [-3.398, 5.076, 20.245], [-0.916, 3.346, 20.236], [-6.151, 7.057, 20.249]]}}, {"contact_face": "(001)", "contact_strains_percent": [4.2, -6.1], "area_angstrom2": 84.0, "formula": "Ga56P55Pd50Ti24", "electron_barrier_eV": 1.3, "hole_barrier_eV": 0.93, "interface_energy_J_per_m2": 0.43, "rough_electron_barriers_at_the_semiconductors_upper_and_lower_faces_from_the_field_in_its_middle_eV": [1.46, 1.14], "k_mesh": [4, 2, 1], "largest_force_eV_per_angstrom": 0.11, "relaxation_settled": true, "thickest_mixed_layer_angstrom": 2.0, "contact_atoms": 74, "contact_atoms_over_3.6_angstrom_from_the_semiconductors": 38, "structure_from_the_learned_potential": {"lattice_angstrom": [[3.854, 5.45, 0.0], [-11.561, 5.45, 0.0], [-5.134, 3.558, 39.811]], "species": ["Pd", "Pd", "Pd", "Pd", "Pd", "Pd", "Pd", "Pd", "Ti", "Ti", "Ti", "Ti", "Ti", "Ti", "Ti", "Ti", "Pd", "Pd", "Pd", "Pd", "Pd", "Pd", "Pd", "Pd", "P", "P", "P", "Ga", "P", "Ga", "Ga", "Ga", "Ga", "Ga", "Ga", "Ga", "P", "P", "P", "P", "P", "P", "P", "P", "Ga", "Ga", "Ga", "Ga", "Ga", "Ga", "Ga", "Ga", "P", "P", "P", "P", "Ga", "P", "Ga", "P", "Ga", "P", "Ga", "P", "Ga", "P", "Ga", "P", "Ga", "P", "Ga", "P", "Ga", "P", "Ga", "P", "Ga", "P", "Ga", "P", "Ga", "P", "Ga", "P", "Ga", "P", "Ga", "P", "Ga", "P", "Ga", "P", "Ga", "P", "Ga", "P", "Ga", "P", "Ga", "P", "Ga", "P", "Ga", "P", "Ga", "P", "Ga", "P", "Ga", "P", "Ga", "P", "P", "P", "P", "P", "Ga", "Ga", "Ga", "Ga", "Ga", "P", "Ga", "P", "Ga", "Ga", "P", "P", "Ga", "Pd", "Ga", "Ga", "Pd", "P", "Pd", "Pd", "P", "Ga", "Pd", "Pd", "Pd", "Pd", "Pd", "Pd", "P", "Ti", "Ti", "Ti", "Ti", "Ti", "Ti", "Ti", "Ti", "Pd", "Pd", "Pd", "Pd", "Pd", "Pd", "Pd", "Pd", "Pd", "Pd", "Pd", "Pd", "Pd", "Pd", "Pd", "Pd", "Ti", "Ti", "Ti", "Ti", "Ti", "Ti", "Ti", "Ti", "Pd", "Pd", "Pd", "Pd", "Pd", "Pd", "Pd", "Pd"], "cartesian_positions_angstrom": [[-5.992, 9.659, -17.972], [-5.485, 4.856, -17.92], [-3.541, 7.947, -17.907], [-7.921, 7.35, -17.928], [1.147, 3.701, -17.74], [-3.006, 2.948, -17.67], [-0.933, 5.68, -17.599], [-0.839, 1.134, -17.59], [-3.359, 5.439, -16.737], [-10.003, 6.682, -16.73], [-7.704, 4.811, -16.731], [-8.202, 9.611, -16.634], [-5.234, 2.633, -16.548], [-5.69, 7.396, -16.648], [-0.926, 3.417, -16.109], [1.033, 6.084, -15.869], [-6.011, 9.642, -15.188], [-5.719, 4.981, -15.08], [-3.63, 8.177, -15.051], [1.473, 3.294, -15.006], [-7.681, 7.25, -15.03], [-3.301, 3.454, -14.918], [-1.708, 5.872, -14.9], [-0.126, 0.979, -14.859], [-1.491, 8.005, -13.934], [-5.516, 7.188, -13.83], [-2.085, 1.718, -13.75], [-8.153, 9.706, -13.755], [-9.708, 6.778, -13.62], [-7.911, 5.01, -13.682], [0.243, 5.021, -13.576], [-3.703, 5.488, -13.464], [-1.95, 2.774, -11.594], [-5.746, 8.118, -11.597], [-5.679, 2.969, -11.576], [-9.677, 7.956, -11.493], [0.052, 4.012, -11.493], [-7.763, 9.339, -11.495], [-7.719, 4.126, -11.517], [-3.752, 4.292, -11.426], [-1.855, 6.91, -9.708], [-1.93, 1.363, -9.69], [-5.766, 6.81, -9.633], [-9.682, 6.693, -9.558], [0.007, 5.464, -9.632], [-7.767, 10.832, -9.642], [-7.698, 5.453, -9.583], [-3.782, 5.57, -9.515], [-1.913, 2.722, -7.727], [-9.666, 8.144, -7.689], [-1.877, 8.215, -7.724], [-5.785, 8.189, -7.712], [-0.0, 4.096, -7.712], [-7.744, 9.502, -7.703], [-7.69, 4.074, -7.69], [-3.808, 4.125, -7.672], [-7.7, 5.45, -5.774], [-5.778, 6.818, -5.788], [-3.836, 5.473, -5.753], [-1.909, 6.831, -5.799], [-0.011, -0.012, -5.783], [-9.643, 6.794, -5.768], [0.002, 5.452, -5.777], [-1.924, 1.362, -5.795], [-5.781, 8.175, -3.854], [-7.708, 4.088, -3.854], [-5.781, 2.725, -3.854], [-3.854, 4.088, -3.854], [1.927, 2.725, -3.854], [-7.708, 9.538, -3.854], [-1.927, 2.725, -3.854], [0.0, 4.088, -3.854], [-7.708, 5.45, -1.927], [-5.781, 6.812, -1.927], [-3.854, 5.45, -1.927], [-1.927, 6.812, -1.927], [0.0, 0.0, -1.927], [-9.634, 6.812, -1.927], [0.0, 5.45, -1.927], [-1.927, 1.362, -1.927], [-5.781, 8.175, 0.0], [-7.708, 4.088, 0.0], [-1.927, 8.175, 0.0], [-3.854, 4.088, 0.0], [1.927, 2.725, 0.0], [-7.708, 9.538, 0.0], [-1.927, 2.725, 0.0], [0.0, 4.088, 0.0], [-7.708, 5.45, 1.927], [-5.781, 6.812, 1.927], [-3.854, 5.45, 1.927], [-1.927, 6.812, 1.927], [0.0, 0.0, 1.927], [-9.634, 6.812, 1.927], [0.0, 5.45, 1.927], [-1.927, 1.362, 1.927], [-5.781, 8.175, 3.854], [-7.708, 4.088, 3.854], [-5.781, 2.725, 3.854], [-3.854, 4.088, 3.854], [1.927, 2.725, 3.854], [-7.708, 9.538, 3.854], [-1.927, 2.725, 3.854], [0.0, 4.088, 3.854], [-7.722, 5.446, 5.76], [-5.8, 6.804, 5.794], [-3.861, 5.456, 5.809], [-1.91, 6.798, 5.764], [-0.014, -0.007, 5.785], [-9.651, 6.802, 5.763], [0.026, 5.458, 5.774], [-1.92, 1.391, 5.799], [-7.728, 3.994, 7.603], [-7.721, 9.497, 7.703], [0.017, 4.127, 7.721], [-3.861, 4.144, 7.791], [-1.904, 8.208, 7.643], [-9.664, 8.179, 7.669], [-1.927, 2.788, 7.723], [-5.809, 8.094, 7.784], [-7.655, 5.301, 9.495], [-9.608, 6.638, 9.479], [0.064, 5.605, 9.562], [-1.934, 6.864, 9.555], [3.708, 5.473, 9.55], [-3.896, 5.53, 9.76], [-1.91, 1.576, 9.74], [-5.87, 6.82, 9.785], [-8.777, 7.758, 11.343], [-1.686, 3.063, 11.61], [-7.965, 4.042, 11.622], [-1.803, 7.73, 11.701], [-10.43, 5.593, 11.784], [0.005, 4.61, 11.746], [-6.309, 7.976, 11.796], [2.321, 4.71, 11.568], [-3.635, 4.573, 11.998], [-0.959, 1.051, 13.072], [-1.647, 5.572, 13.12], [0.88, 2.816, 13.066], [-5.862, 4.372, 13.184], [-3.816, 7.4, 13.257], [-3.656, 2.383, 13.282], [-8.169, 6.281, 13.278], [-6.076, 9.497, 13.523], [0.698, 5.454, 14.332], [-8.398, 8.981, 14.125], [-6.054, 6.93, 14.563], [-3.634, 4.834, 14.652], [-1.256, 2.951, 14.815], [-10.354, 6.234, 14.791], [-7.954, 4.157, 14.878], [-1.772, 7.654, 14.858], [2.793, 5.779, 15.771], [-1.383, 5.302, 15.944], [1.113, 3.254, 15.81], [-5.776, 4.734, 16.011], [-3.347, 2.221, 16.028], [-3.94, 7.094, 16.054], [-8.204, 6.811, 15.982], [-6.451, 9.217, 15.979], [-3.524, 4.637, 17.566], [-6.086, 6.996, 17.662], [-8.508, 9.092, 17.717], [0.76, 5.406, 17.656], [-1.767, 7.764, 17.593], [-8.037, 4.248, 17.541], [-10.428, 6.203, 17.553], [-1.107, 2.812, 17.542], [-3.887, 7.229, 18.986], [-6.268, 9.28, 18.962], [2.884, 5.944, 19.057], [-3.4, 2.401, 18.961], [-5.811, 4.614, 18.891], [-8.236, 6.601, 18.965], [0.958, 3.088, 19.042], [-1.479, 5.293, 18.944], [-3.751, 4.838, 20.364], [-6.09, 6.936, 20.371], [-8.322, 8.967, 20.452], [0.749, 5.333, 20.37], [-1.821, 7.864, 20.361], [-7.939, 4.212, 20.319], [-10.272, 6.028, 20.378], [-1.299, 3.062, 20.313]]}, "structure_relaxed_in_r2scan": {"lattice_angstrom": [[3.854, 5.45, 0.0], [-11.561, 5.45, 0.0], [-5.141, 3.556, 39.802]], "species": ["Pd", "Pd", "Pd", "Pd", "Pd", "Pd", "Pd", "Pd", "Ti", "Ti", "Ti", "Ti", "Ti", "Ti", "Ti", "Ti", "Pd", "Pd", "Pd", "Pd", "Pd", "Pd", "Pd", "Pd", "P", "P", "P", "Ga", "P", "Ga", "Ga", "Ga", "Ga", "Ga", "Ga", "Ga", "P", "P", "P", "P", "P", "P", "P", "P", "Ga", "Ga", "Ga", "Ga", "Ga", "Ga", "Ga", "Ga", "P", "P", "P", "P", "Ga", "P", "Ga", "P", "Ga", "P", "Ga", "P", "Ga", "P", "Ga", "P", "Ga", "P", "Ga", "P", "Ga", "P", "Ga", "P", "Ga", "P", "Ga", "P", "Ga", "P", "Ga", "P", "Ga", "P", "Ga", "P", "Ga", "P", "Ga", "P", "Ga", "P", "Ga", "P", "Ga", "P", "Ga", "P", "Ga", "P", "Ga", "P", "Ga", "P", "Ga", "P", "Ga", "P", "Ga", "P", "P", "P", "P", "P", "Ga", "Ga", "Ga", "Ga", "Ga", "P", "Ga", "P", "Ga", "Ga", "P", "P", "Ga", "Pd", "Ga", "Ga", "Pd", "P", "Pd", "Pd", "P", "Ga", "Pd", "Pd", "Pd", "Pd", "Pd", "Pd", "P", "Ti", "Ti", "Ti", "Ti", "Ti", "Ti", "Ti", "Ti", "Pd", "Pd", "Pd", "Pd", "Pd", "Pd", "Pd", "Pd", "Pd", "Pd", "Pd", "Pd", "Pd", "Pd", "Pd", "Pd", "Ti", "Ti", "Ti", "Ti", "Ti", "Ti", "Ti", "Ti", "Pd", "Pd", "Pd", "Pd", "Pd", "Pd", "Pd", "Pd"], "cartesian_positions_angstrom": [[-5.98, 9.634, -17.996], [-5.46, 4.852, -17.912], [-3.533, 7.97, -17.925], [-7.936, 7.366, -17.949], [1.168, 3.674, -17.751], [-2.99, 3.024, -17.687], [-0.944, 5.652, -17.59], [-0.843, 1.117, -17.592], [-3.35, 5.473, -16.687], [-10.0, 6.655, -16.74], [-7.696, 4.801, -16.725], [-8.187, 9.614, -16.642], [-5.199, 2.61, -16.569], [-5.714, 7.367, -16.696], [-0.899, 3.413, -16.14], [1.064, 6.106, -15.84], [-5.986, 9.577, -15.196], [-5.733, 4.896, -15.031], [-3.643, 8.053, -15.078], [1.489, 3.314, -15.027], [-7.702, 7.235, -15.054], [-3.237, 3.456, -14.939], [-1.643, 5.88, -14.888], [-0.112, 1.006, -14.858], [-1.499, 8.082, -13.977], [-5.552, 7.162, -13.834], [-2.084, 1.691, -13.73], [-8.121, 9.719, -13.774], [-9.693, 6.833, -13.596], [-7.951, 5.021, -13.722], [0.277, 4.986, -13.567], [-3.68, 5.493, -13.507], [-1.98, 2.76, -11.589], [-5.768, 8.104, -11.601], [-5.701, 2.977, -11.604], [-9.694, 7.974, -11.482], [0.019, 4.01, -11.484], [-7.778, 9.34, -11.497], [-7.751, 4.126, -11.544], [-3.773, 4.298, -11.444], [-1.871, 6.921, -9.715], [-1.939, 1.36, -9.676], [-5.778, 6.804, -9.632], [-9.688, 6.706, -9.551], [-0.011, 5.47, -9.632], [-7.768, 10.834, -9.651], [-7.713, 5.446, -9.602], [-3.79, 5.566, -9.525], [-1.92, 2.72, -7.725], [-9.67, 8.149, -7.687], [-1.884, 8.216, -7.733], [-5.792, 8.182, -7.717], [-0.008, 4.1, -7.711], [-7.744, 9.508, -7.708], [-7.698, 4.076, -7.7], [-3.812, 4.127, -7.677], [-7.706, 5.447, -5.778], [-5.781, 6.817, -5.787], [-3.84, 5.47, -5.756], [-1.913, 6.835, -5.8], [-0.015, -0.014, -5.784], [-9.647, 6.796, -5.767], [-0.004, 5.451, -5.776], [-1.929, 1.364, -5.79], [-5.781, 8.175, -3.854], [-7.708, 4.088, -3.854], [-5.781, 2.725, -3.854], [-3.854, 4.088, -3.854], [1.927, 2.725, -3.854], [-7.708, 9.538, -3.854], [-1.927, 2.725, -3.854], [0.0, 4.088, -3.854], [-7.708, 5.45, -1.927], [-5.781, 6.812, -1.927], [-3.854, 5.45, -1.927], [-1.927, 6.812, -1.927], [0.0, 0.0, -1.927], [-9.634, 6.812, -1.927], [0.0, 5.45, -1.927], [-1.927, 1.362, -1.927], [-5.781, 8.175, 0.0], [-7.708, 4.088, 0.0], [-1.927, 8.175, 0.0], [-3.854, 4.088, 0.0], [1.927, 2.725, 0.0], [-7.708, 9.538, 0.0], [-1.927, 2.725, 0.0], [0.0, 4.088, 0.0], [-7.708, 5.45, 1.927], [-5.781, 6.812, 1.927], [-3.854, 5.45, 1.927], [-1.927, 6.812, 1.927], [0.0, 0.0, 1.927], [-9.634, 6.812, 1.927], [0.0, 5.45, 1.927], [-1.927, 1.362, 1.927], [-5.781, 8.175, 3.854], [-7.708, 4.088, 3.854], [-5.781, 2.725, 3.854], [-3.854, 4.088, 3.854], [1.927, 2.725, 3.854], [-7.708, 9.538, 3.854], [-1.927, 2.725, 3.854], [0.0, 4.088, 3.854], [-7.728, 5.45, 5.764], [-5.806, 6.809, 5.795], [-3.865, 5.464, 5.804], [-1.914, 6.81, 5.766], [-0.011, 0.002, 5.788], [-9.648, 6.815, 5.765], [0.021, 5.47, 5.767], [-1.918, 1.397, 5.791], [-7.741, 4.005, 7.607], [-7.716, 9.53, 7.715], [0.022, 4.15, 7.711], [-3.864, 4.154, 7.775], [-1.912, 8.224, 7.645], [-9.653, 8.204, 7.664], [-1.922, 2.81, 7.7], [-5.819, 8.102, 7.787], [-7.681, 5.286, 9.542], [-9.601, 6.687, 9.486], [0.063, 5.639, 9.552], [-1.94, 6.883, 9.563], [3.728, 5.5, 9.592], [-3.892, 5.526, 9.752], [-1.899, 1.615, 9.704], [-5.867, 6.803, 9.783], [-8.748, 7.719, 11.382], [-1.695, 3.156, 11.537], [-7.953, 4.023, 11.68], [-1.805, 7.707, 11.735], [-10.422, 5.58, 11.833], [0.038, 4.667, 11.739], [-6.252, 7.924, 11.839], [2.336, 4.659, 11.579], [-3.644, 4.635, 12.02], [-0.996, 1.1, 12.991], [-1.613, 5.535, 13.119], [0.818, 2.864, 13.078], [-5.845, 4.339, 13.196], [-3.81, 7.296, 13.263], [-3.61, 2.372, 13.287], [-8.155, 6.266, 13.286], [-6.114, 9.465, 13.547], [0.71, 5.465, 14.4], [-8.415, 8.947, 14.098], [-6.044, 6.902, 14.593], [-3.634, 4.803, 14.678], [-1.241, 2.942, 14.845], [-10.358, 6.216, 14.735], [-7.952, 4.116, 14.863], [-1.747, 7.654, 14.848], [2.803, 5.825, 15.781], [-1.401, 5.317, 15.956], [1.12, 3.164, 15.828], [-5.786, 4.704, 16.016], [-3.342, 2.235, 16.056], [-3.894, 7.075, 16.057], [-8.211, 6.719, 15.995], [-6.454, 9.239, 15.982], [-3.536, 4.652, 17.578], [-6.078, 7.01, 17.624], [-8.512, 9.033, 17.702], [0.778, 5.369, 17.644], [-1.75, 7.757, 17.589], [-8.035, 4.193, 17.525], [-10.435, 6.206, 17.559], [-1.122, 2.849, 17.56], [-3.885, 7.215, 18.963], [-6.282, 9.276, 18.957], [2.884, 5.942, 19.045], [-3.395, 2.396, 18.966], [-5.817, 4.623, 18.883], [-8.227, 6.588, 18.951], [0.963, 3.06, 19.066], [-1.465, 5.309, 18.955], [-3.758, 4.832, 20.368], [-6.074, 6.929, 20.344], [-8.328, 8.998, 20.47], [0.751, 5.318, 20.376], [-1.833, 7.872, 20.359], [-7.956, 4.209, 20.319], [-10.253, 6.022, 20.385], [-1.289, 3.077, 20.331]]}}], "notes_on_the_results": {"notes": ["the chemical potentials given are in the middle of the range that the two crystals allow; the search could add or remove atoms at those, as if from a reservoir, and the interface energy includes what that gained; had the two crystals been their only source, with pure elements left over, the same cells would give about 0.9 J/m², or less if those elements reacted in turn", "in 1 of its 2 cells the two crystals have mixed, so the interface isn't abrupt: the barrier there is that of the mixed layer found, and not of the contact's own crystal and face, and the interface energy includes the heat of that reaction, as far as this thin cell and short search let it go"]}, "run_times": ["structure search with the learned potential PET-MAD, 2 runs (138 to 185 atoms): 1,051 to 1,371 s each on 16 vCPUs (AMD EPYC).", "r²SCAN relaxation in our DFT code, 2 runs (138 to 185 atoms): 106 to 207 s each on 16 vCPUs (AMD EPYC, Intel Xeon).", "r²SCAN single point in our DFT code (138 atoms): 1,085 s on 16 vCPUs (Intel Xeon).", "r²SCAN single point in our DFT code (185 atoms): 308 s on 16 vCPUs (Intel Xeon)."]}